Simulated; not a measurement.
{"formula": "Yb3Rh4Ge13", "space_group": "Pm-3n", "property": "relaxed structure and formation energy", "method": {"name": "r²SCAN", "program": "dft", "known_error": "On alloys and other crystals with few anions or none in our tests, it missed measured formation enthalpies by 0.05 eV per atom and volumes by 1.5% on average. Its competing phases and elements may have used any of our builds. Put on one zero, their energies agreed within 0.13 meV per atom in nine of ten, but about one magnetic run in fifty ended in another state."}, "notes": ["A learned potential took the relaxation's first steps, and DFT finished it. No distortion of lower symmetry was looked for, except any that an order of spins or orbitals brings, so the crystal may be unstable against one.", "The values with spin–orbit coupling rest on a further run, with no atom moved. All the others leave it out.", "The hull is built from a list of measured and predicted phases of these elements, in the same method. Most of those were relaxed by a learned potential and then loosely by DFT, which in a few left the potential's cell as it was.", "In our tests the cohesive energies of 22 transition metals missed by 0.4 eV per atom on average, and a compound carries its elements' errors in proportion.", "The states at the Fermi level are averaged over about 0.1 eV.", "A label such as Ge1 counts that element's sites, in the structure's order.", "The formation energy is relative to fcc Yb, fcc Rh and diamond Ge.", "Our list of phases has no other structure of this formula, so none was compared.", "r²SCAN binds trivalent Yb too weakly, by about 0.6 eV for each Yb atom beyond its usual error, and divalent YbCl₂ by 0.4, in our tests against measurement. It also puts Yb's filled 4f levels too high, which narrows the gap of a compound of divalent Yb or closes it."], "caution": "Some of these results are doubtful; see the notes after them.", "structure": {"cell": {"a": 8.958}, "sites": [["Yb", "6c", 0.25, 0, 0.5], ["Rh", "8e", 0.25, 0.25, 0.25], ["Ge", "2a", 0, 0, 0], ["Ge", "24k", 0, 0.1449, 0.3038]], "relaxed_in": "r²SCAN", "before_relaxation": {"source": "a calculated one from the Materials Project", "space_group": "Pm-3n", "cell": {"a": 9.027}, "sites": [["Yb", "6c", 0.25, 0, 0.5], ["Rh", "8e", 0.25, 0.25, 0.25], ["Ge", "2a", 0, 0, 0], ["Ge", "24k", 0, 0.1461, 0.3067]]}}, "values": {"formation_energy_eV_per_atom": -0.478, "energy_above_hull_meV_per_atom": 64, "cohesive_energy_eV_per_atom": 4.39, "band_gap_eV": 0.0, "states_at_fermi_level_per_eV_per_atom": 0.54, "unenhanced_sommerfeld_coefficient_mJ_per_K2_per_mol_of_atoms": 1.28, "density_g_per_cm3": 8.66, "volume_Å3_per_atom": 17.97, "magnetic_order": "none", "formation_energy_with_spin_orbit_eV_per_atom": -0.482, "band_gap_with_spin_orbit_eV": 0.0, "states_at_fermi_level_with_spin_orbit_per_eV_per_atom": 1.02, "dimensions_of_bonding": 3, "is_polar": false, "nearest_neighbours_Å": {"Rh–Ge": 2.48, "Ge–Ge": 2.6, "Yb–Ge": 3.13}, "neighbours": {"Yb": "12 Ge (8 at 3.13 and 4 at 3.22 Å) and 4 Rh at 3.17 Å", "Rh": "6 Ge at 2.48 Å and 3 Yb at 3.17 Å", "Ge1": "12 Ge at 3.02 Å [distorted icosahedron]", "Ge2": "2 Rh at 2.48 Å, 4 Ge (1 at 2.60, 1 at 3.02 and 2 at 3.12 Å) and 3 Yb (2 at 3.13 and 1 at 3.22 Å)"}, "lowest_mixture_of_other_formulas": [{"formula": "YbRh2Ge2", "space_group": "I4/mmm", "share_of_atoms": 0.5, "formation_energy_eV_per_atom": -0.907, "structure_is_from": "the Materials Project"}, {"formula": "Ge", "share_of_atoms": 0.367}, {"formula": "Yb3Ge5", "space_group": "P-62m", "share_of_atoms": 0.133, "formation_energy_eV_per_atom": -0.66, "structure_is_from": "the Materials Project"}], "energy_above_that_mixture_meV_per_atom": 64}, "notes_on_the_results": {"notes": ["The relaxed crystal is itself among the listed phases, one from the Materials Project, and the Materials Project or the COD lists a sample in its space group.", "No lower state came from starting with parallel or opposed spins.", "Spin–orbit coupling's change in the states at the Fermi level is so large that it may come from a sharp peak in the density of states, and is then unreliable."]}, "run_times": {"relaxation_and_ground_state": ["The learned potential PET-MAD, first guess at the structure, which DFT may not use (40 atoms): 14 s on 4 vCPUs (Intel Xeon).", "r²SCAN single point, 8 runs (spin-polarised): from 26 s (40 atoms, 3×3×3 k-mesh) to 5.7 min (80 atoms, 32 k-points, light settings) on 16 vCPUs (Intel Xeon), summing to 12 min.", "r²SCAN single point, 2 runs (40 atoms, light settings): 33 s (4×4×4 k-mesh) and 44 s (54 k-points) on 4 vCPUs (Intel Xeon).", "r²SCAN relaxation, 2 runs (40 atoms): 42 s (128 k-points, 3 steps) and 58 s (54 k-points, 7 steps) on 16 vCPUs (Intel Xeon).", "r²SCAN single point with band energies, 2 runs (40 atoms, 54 k-points, bands at 36 k-points): 47 to 68 s each on 16 vCPUs (Intel Xeon).", "r²SCAN single point with density of states (40 atoms, 32 k-points, 256-point k-mesh for the density of states): 19 s on 16 vCPUs (Intel Xeon).", "r²SCAN+SOC single point with density of states (40 atoms, 32 k-points, 256-point k-mesh for the density of states): 1.7 min on 16 vCPUs (Intel Xeon).", "Together these used 4.9 vCPU-hours."]}}